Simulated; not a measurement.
{"formula": "Ba2MnSnSe5", "space_group": "Cmc2_1", "property": "altermagnetism and spin splitting", "method": {"name": "r²SCAN+rVV10", "program": "dft", "known_error": "Its classing of a given order agreed with a second analysis for all 137 antiferromagnets in our tests, so it is as sure as the calculated order and structure."}, "notes": ["These values belong to the calculated collinear order, which may well not be the real one, and another order would have others.", "The values leave out spin–orbit coupling.", "The remaining notes are on the crystal's structure and ground state.", "r²SCAN+rVV10 can give a metal moments that are too large, or that the real one lacks, and can choose the wrong order."], "caution": "Some of these results are doubtful; see the notes after them.", "structure": {"cell": {"a": 4.123, "b": 18.955, "c": 13.2}, "sites": [["Ba", "4a", 0, 0.1266, 0], ["Ba", "4a", 0, 0.1475, 0.412], ["Mn", "4a", 0, 0.1993, 0.7057], ["Sn", "4a", 0, 0.5011, 0.246], ["Se", "4a", 0, 0.0579, 0.6589], ["Se", "4a", 0, 0.2894, 0.0746], ["Se", "4a", 0, 0.3075, 0.3353], ["Se", "4a", 0, 0.3686, 0.7018], ["Se", "4a", 0, 0.4935, 0.9354]], "relaxed_in": "r²SCAN+rVV10", "starting_structure": "a calculated one from the Alexandria database"}, "values": {"is_altermagnet": false, "largest_spin_moment_within_a_sphere_μB": 4.4, "best_other_order_less_best_altermagnet_meV_per_magnetic_atom": -3.9}, "ground_state": {"method": "r²SCAN+rVV10", "program": "dft", "energy_above_hull_meV_per_atom": 67, "magnetic_order": "antiferromagnetic", "kind_of_order_is_decided_in_this_method": false}, "notes_on_the_results": {"notes": ["In the calculated order, spins are parallel out to 4.12 Å, and opposed in half of the Mn–Mn pairs at 7.18 Å and in none at 8.25 Å. The real crystal's pattern can be another.", "It isn't an altermagnet, since a translation takes one spin's atoms to the other's, which makes the two spins' bands the same at every k-point. Of the orders that were searched, the best altermagnet lies within 4 meV per Mn of it, which is too close to rank. That compares the best order of each sort on the structure and k-points of the search's rougher runs, and so leaves out what each gains by relaxing. The two oppose about the same shares of the near pairs of spins, so a list of orders by those shares may show them as one.", "The remaining notes are on the crystal's structure and ground state.", "The magnetic order is undecided, since the lowest states are too close to rank with confidence.", "The ground state's bands, in r²SCAN+rVV10, touch or overlap only slightly, and that functional can close a real gap."]}}